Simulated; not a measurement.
{"formula": "NaCuGa2Se4", "space_group": "I-4", "property": "relaxed structure and formation energy", "method": {"name": "r²SCAN", "program": "dft", "known_error": "On compounds other than oxides and halides in our tests, it missed measured formation enthalpies by 0.06 eV per atom and volumes by 1.6% on average. Its competing phases and elements may have used any of our builds. Put on one zero, their energies agreed within 0.13 meV per atom in nine of ten, but about one magnetic run in fifty ended in another state."}, "notes": ["A learned potential took the relaxation's first steps, and DFT finished it. No distortion of lower symmetry was looked for, except any that an order of spins or orbitals brings, so the crystal may be unstable against one.", "The hull is built from a list of measured and predicted phases of these elements, in the same method. Most of those were relaxed by a learned potential and then loosely by DFT, which in a few left the potential's cell as it was.", "In our tests the cohesive energies of 22 transition metals missed by 0.4 eV per atom on average, and a compound carries its elements' errors in proportion.", "A label such as Ga1 counts that element's sites, in the structure's order.", "The formation energy is relative to bcc Na, fcc Cu, α-Ga and trigonal Se.", "Our list of phases has no other structure of this formula, so none was compared.", "r²SCAN puts Cu's and Ag's filled d levels too high, so such a compound's gap is typically 0.6 to 1.1 eV too narrow, and can close."], "values": {"formation_energy_eV_per_atom": -0.744, "energy_above_hull_meV_per_atom": 54, "cohesive_energy_eV_per_atom": 3.34, "band_gap_eV": 1.0, "gap_is_direct": true, "least_direct_gap_eV": 1.0, "density_g_per_cm3": 4.65, "volume_Å3_per_atom": 24.19, "magnetic_order": "none", "dimensions_of_bonding": 3, "is_polar": false, "nearest_neighbours_Å": {"Ga–Se": 2.42, "Cu–Se": 2.47, "Na–Se": 2.73}, "neighbours": {"Na": "4 Se at 2.73 Å [NaSe₄ tetrahedron, angles 107 to 114°]", "Cu": "4 Se at 2.47 Å [CuSe₄ tetrahedron, angles 105 to 119°]", "Ga1": "4 Se at 2.42 Å [GaSe₄ tetrahedron, angles 104 to 112°]", "Ga2": "4 Se at 2.44 Å [GaSe₄ tetrahedron, angles 105 to 118°]", "Se": "2 Ga at 2.42 and 2.44 Å, 1 Cu at 2.47 Å and 1 Na at 2.73 Å"}, "lowest_mixture_of_other_formulas": [{"formula": "Na2CuGa3Se6", "space_group": "C2/c", "share_of_atoms": 0.75, "formation_energy_eV_per_atom": -0.872, "structure_is_by_analogy": true}, {"formula": "CuGaSe2", "space_group": "I-42d", "share_of_atoms": 0.25, "formation_energy_eV_per_atom": -0.575, "structure_is_from": "the Materials Project"}], "energy_above_that_mixture_meV_per_atom": 54}, "structure": {"cell": {"a": 5.947, "c": 10.941}, "sites": [["Na", "2a", 0, 0, 0], ["Cu", "2c", 0, 0.5, 0.25], ["Ga", "2b", 0, 0, 0.5], ["Ga", "2d", 0, 0.5, 0.75], ["Se", "8g", 0.2253, 0.2286, 0.6353]], "relaxed_in": "r²SCAN", "before_relaxation": {"source": "a calculated one from the Open Quantum Materials Database", "space_group": "I-4", "cell": {"a": 5.976, "c": 11.171}, "sites": [["Na", "2a", 0, 0, 0], ["Cu", "2c", 0, 0.5, 0.25], ["Ga", "2b", 0, 0, 0.5], ["Ga", "2d", 0, 0.5, 0.75], ["Se", "8g", 0.2267, 0.2281, 0.6353]]}}, "notes_on_the_results": {"notes": ["Through its 4 Se, Na shares corners with 4 Cu and 8 Ga. Through its 4 Se, Cu shares corners with 4 Na and 8 Ga. Through its 4 Se, each Ga shares corners with 4 Na, 4 Cu and 4 Ga (Ga–Se–Ga 112°).", "No moments survive from a start with parallel spins.", "The band gap is direct, at Γ."]}, "run_times": {"relaxation_and_ground_state": ["The learned potential PET-MAD, first guess at the structure, which DFT may not use (8 atoms): 15 s on 4 vCPUs (Intel Xeon).", "r²SCAN single point, 2 runs (8 atoms): 21 s (4×4×4 k-mesh, spin-polarised) and 22 s (200 k-points) on 4 vCPUs (Intel Xeon).", "r²SCAN relaxation (8 atoms, 5×5×5 k-mesh, 4 steps): 25 s on 4 vCPUs (Intel Xeon).", "r²SCAN single point with band energies, 2 runs (8 atoms, 4×4×4 k-mesh): 11 s (bands at 3 k-points) and 23 s (bands at 62 k-points) on 4 vCPUs (Intel Xeon).", "Together these used 7.8 vCPU-minutes."]}}